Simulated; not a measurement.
{"formula": "MgCuP", "space_group": "Pnma", "property": "point defect", "of": {"defect": "Zn on Cu's site"}, "method": {"name": "r²SCAN supercell at one k-point, searched from several starting structures in PBEsol, corrected for its size, and set against HSE06's band edges", "program": "VASP 6.6.1, with our DFT code for the band edges and the permittivity, and pydefect 0.10.1 for the correction", "known_error": "Twenty donors' levels were 0.15 eV from measured ones on average, but the seven deeper than 0.1 eV were 0.4 off and the worst 1.4; formation energies were 0.5 eV off for Schottky and Frenkel pairs, nearly all in halides, and a like calculation of neutral oxygen vacancies was 0.8 eV off."}, "notes": ["Charges from +1 to −1 were calculated, in a supercell of 48 atoms whose images lie 9.6 Å apart. There, at one mean-value k-point, away from Γ, VASP relaxed eight defect structures with PBEsol, and then, with r²SCAN, the best at each charge that the defect held. A relaxation stops, often at its first step in the second functional, once it is predicted to gain under 4 meV more in the first or 8 meV in the second, and that gain is counted. One that runs out of steps may have up to 50 meV left. The size correction (after Kumagai and Oba) uses a static permittivity of 20 to 23 by axis.", "Aligned by the mean electrostatic potential, HSE06's valence-band top lies 0.41 eV below r²SCAN's, and its conduction-band bottom 0.12 eV below r²SCAN's, whose gap is 0.21 eV with the supercell's settings. Unless it is said below, a deep level stays put while those edges move, so its depth changes by that edge's shift.", "Only the nearest neighbours are listed, so longer bonds may be left out."], "caution": "Some of these results are doubtful; see the notes after them.", "values": {"host_band_gap_eV": 0.49, "stable_charges": [1, 0], "further_charges_may_be_stable": true, "transition_levels": [{"charges": "+1/0", "above_valence_band_eV": 0.48, "below_conduction_band_eV": 0.01, "kind": "shallow donor"}], "formation_energy_with_fermi_level_at_valence_band_top_eV": {"+1": 0.44, "0": 0.93}, "formation_energy_with_fermi_level_in_mid_gap_eV": 0.69, "growth_for_these_energies": {"favours_the_defect": "most", "chemical_potentials_from_elements_at_0_K_eV": {"Zn": -0.25, "Cu": -0.02}, "in_equilibrium_with": ["solid Mg₃P₂ from the Materials Project", "solid Cu₃Zn (structure by analogy)", "solid MgZn₂P₂ (structure by analogy)"]}}, "structure": {"cell": {"a": 6.494, "b": 3.824, "c": 7.089}, "sites": [["Mg", "4c", 0.0311, 0.25, 0.1802], ["Cu", "4c", 0.1253, 0.25, 0.5615], ["P", "4c", 0.2537, 0.25, 0.8785]], "relaxed_in": "r²SCAN", "starting_structure": "a calculated one from the Materials Project"}, "ground_state": {"method": "r²SCAN", "program": "our DFT code", "energy_above_hull_meV_per_atom": 0, "magnetic_order": "none"}, "notes_on_the_results": {"notes": ["The level (+1/0) is shallow: no deeper state of its electron was found by a search that began in PBEsol, and a hydrogen-like model with a calculated band mass of 0.34 free-electron masses binds it by under 0.01 eV.", "At a charge of +1, it has 4 P at 2.40 to 2.50 Å, 2 Cu at 2.70 Å and 3 Mg at 2.85 to 2.93 Å, where Cu had 4 P at 2.40 to 2.45 Å, 2 Cu at 2.66 Å and 3 Mg at 2.77 to 2.84 Å.", "At a charge of −1 the extra electrons spread widely from each of the search's usual starting structures that settled in PBEsol, whose conduction band lies too low. So four distorted starting structures were relaxed again at a k-point where that band lies 0.62 eV higher. None gave a settled structure with those electrons localised in the gap. A DX centre isn't ruled out.", "The remaining notes are on the crystal's structure and ground state.", "In r²SCAN, a gap as narrow as this crystal's is often half the real one, or less."]}, "run_times": {"this_property": ["Our DFT code, r²SCAN single point (12 atoms, 54 k-points): 8 s on 4 vCPUs (AMD EPYC).", "Our DFT code, HSE06 single point with band energies (12 atoms, 108 k-points, bands at 3 k-points): 89 s on 16 vCPUs (AMD EPYC).", "Our DFT code, r²SCAN single point with band energies (12 atoms, 108 k-points, bands at 4 k-points): 9 s on 4 vCPUs (AMD EPYC).", "Our DFT code, r²SCAN DFPT Γ-point phonons, permittivity and Born charges with their ground state (12 atoms, 128 k-points, 432-point k-mesh for the density and further k-points of its own for the field's response): 1.9 min on 16 vCPUs (AMD EPYC).", "pydefect, finite-size charge corrections, 7 runs: 2 to 3 s each on 4 vCPUs, summing to 19 s.", "Its runs, timed or not, include those on the perfect crystal, and any on an element, but not those behind its hull of competing phases."]}}